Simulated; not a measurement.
{"formula": "Mn3Zn", "space_group": "P4/mmm", "property": "Bader charges", "method": {"name": "r²SCAN, with Bader's analysis of the density", "program": "our DFT code", "known_error": "In our tests on over 100 crystals, our DFT code's and VASP's mean charges of an element differed by 0.01 e in the median, and by about 0.3 e at most, in perchlorates, where our DFT code's match a calculation with all the electrons."}, "notes": ["Sites are numbered by element in the order of the structure's list, and are given only where an element's atoms differ by 0.05 e or more.", "A Bader charge is not an oxidation state: in a salt it's usually smaller, and in an alloy it also counts how the atoms share the space.", "Our own script averages the atoms' charges, and gives any maximum of the density on a bond between two like atoms of a non-metal or metalloid to those atoms.", "Electrons between the atoms, as in an electride, count as an atom's unless the density has a maximum there.", "The remaining notes are on the crystal's structure and ground state.", "r²SCAN can give a metal moments that are too large, or that the real one lacks, and can choose the wrong order.", "r²SCAN's large moments on Mn made several metals' volumes over 5% too large in our tests."], "caution": "The crystal's structure or ground state is in some doubt; see the notes after the results.", "values": {"mean_charges_e": {"Mn": 0.16, "Zn": -0.47}, "charges_of_unlike_sites_e": {"Mn1": 0.02, "Mn2": 0.23}, "mean_basin_volumes_Å3": {"Mn": 14.1, "Zn": 15.6}}, "structure": {"cell": {"a": 3.094, "c": 6.058}, "sites": [["Mn", "1a", 0, 0, 0], ["Mn", "2h", 0.5, 0.5, 0.2509], ["Zn", "1b", 0, 0, 0.5]], "relaxed_in": "r²SCAN", "starting_structure": "a calculated one from the Alexandria database"}, "ground_state": {"method": "r²SCAN", "program": "our DFT code", "energy_above_hull_meV_per_atom": 5, "magnetic_order": "ferrimagnetic"}, "notes_on_the_results": {"notes": ["The remaining notes are on the crystal's structure and ground state.", "The crystal's relaxation moved far from the starting structure."]}, "run_times": {"this_property": ["Our DFT code, r²SCAN single point with Bader charges (4 atoms, 3,584 k-points, spin-polarised): 59 s on 4 vCPUs (AMD EPYC)."]}}